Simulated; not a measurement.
{"formula": "Li2ZnSe2", "space_group": "P3m1", "property": "refractive index and optical absorption", "method": {"name": "r²SCAN+rVV10 by independent particles, moved to HSE06's gap, without excitons, local fields, phonons or spin–orbit coupling", "program": "dft", "known_error": "In our tests on 54 crystals with direct gaps over 1.2 eV, it missed the refractive index measured below the gap by 3% on average, while Abbe numbers were about a quarter too high, and absorption near the edge was often only half the measured."}, "notes": ["The onsets share the error of HSE06's gap. In our tests on 150 semiconductors to which it gave 1 to 4 eV, HSE06 missed the measured gap by 0.3 eV on average, and was up to about 1 eV too narrow in ionic ones.", "The remaining notes are on the crystal's structure and ground state.", "The gap in r²SCAN+rVV10 is typically 20 to 30% too narrow, by our tests."], "caution": "Some of these results are doubtful; see the notes after them.", "values": {"refractive_index_at_long_wavelengths": 2.34, "electronic_permittivity": 5.48, "refractive_index_at_589_nm": 2.48, "refractive_index_at_589_nm_by_polarisation": {"across c": 2.47, "along c": 2.49}, "birefringence_at_long_wavelengths": 0.02, "birefringence_at_589_nm": 0.022, "abbe_number": null, "onset_of_direct_absorption_at_1_per_μm_eV": 2.62, "onset_above_band_gap_eV": 0.11, "onset_of_direct_absorption_at_10_per_μm_eV": 3.84, "direct_absorption_at_589_nm_per_μm": 0, "efficiency_of_an_ideal_solar_cell_0.5_μm_thick_by_direct_absorption_percent": 10.0}, "structure": {"cell": {"a": 4.051, "c": 6.596}, "sites": [["Li", "1a", 0, 0, 0], ["Li", "1b", "1/3", "2/3", 0.3002], ["Zn", "1c", "2/3", "1/3", 0.7385], ["Se", "1a", 0, 0, 0.6034], ["Se", "1c", "2/3", "1/3", 0.112]], "relaxed_in": "r²SCAN+rVV10", "starting_structure": "a calculated one, made by putting other elements into a structure from the Materials Project or the Crystallography Open Database and relaxing it with the learned potential PET-OMat"}, "ground_state": {"method": "r²SCAN+rVV10", "program": "dft", "energy_above_hull_meV_per_atom": 35, "magnetic_order": "none"}, "notes_on_the_results": {"notes": ["Every transition is moved up by 0.48 eV, which makes the least direct gap 2.51 eV, as in HSE06. That is also its band gap.", "The transition across r²SCAN+rVV10's least direct gap, at Γ, is allowed: its Kane energy 2|p|²/m is 2.47 eV, as a mean over polarisations (0.00 across c and 7.4 along c). Another strong transition lies only 0.10 eV higher, and isn't counted.", "Some polarisation reaches 1 per μm at 2.54 eV, and at 2.64 eV all of them do, a spread of 0.10 eV. By axis, it is first reached at 2.64 eV across c and 2.54 eV along c.", "Up to 10 eV, the mean ε₂, smoothed by 0.1 eV, has peaks of 9.5 at 5.8 eV and 12 at 7.4 eV.", "The mean index rises by 0.1563 from 656 to 486 nm, for an Abbe number of 9.5, which doesn't count, since the crystal absorbs at or near those wavelengths.", "Sunlight (AM1.5G) offers 6.1 mA/cm² above the band gap of 2.51 eV, of which a film 500 nm thick on a mirror, with no reflection at its front, absorbs 4.9. With only the radiative loss of a perfect absorber with that gap, a film's efficiency would be 10.0%.", "Spin–orbit coupling, which is left out, narrows the band gap by 0.09 eV, and may move the onsets by as much."]}, "run_times": {"this_property": ["HSE06 single point (5 atoms, 144 k-points): 10 s on 16 vCPUs (Intel Xeon).", "r²SCAN+rVV10 single point with independent-particle optics (5 atoms, 240 k-points, 45 bands, k·p interpolation between the k-points): 17 s on 4 vCPUs (AMD EPYC).", "r²SCAN+rVV10 single point with independent-particle optics (5 atoms, 240 k-points, 1 k-point for the optics, 9 empty bands): 11 s on 4 vCPUs (AMD EPYC).", "Together these used 4.5 vCPU-minutes."]}}